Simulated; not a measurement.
{"formula": "BaGaSbO5", "space_group": "C2/c", "property": "Seebeck coefficient against doping and temperature", "of": {"carriers": "holes"}, "method": {"name": "Boltzmann equation at a constant relaxation time, on HSE06's bands with spin–orbit coupling, as our own script fitted them to its levels and r²SCAN's", "program": "The DFT code and BoltzTraP2 26.3.1", "known_error": "In our only tests with gaps over 1 eV in r²SCAN, on three oxides and TiCoSb, whose gaps reach 2.2 eV, it fell short of all 14 measured coefficients, typically by a third."}, "notes": ["BoltzTraP2 interpolated the bands from 178 k-points that symmetry leaves distinct, and misses further points near the edges by about 1 meV.", "Each mass is that of one parabolic band with as many holes and the same conductivity or Seebeck coefficient.", "The values without an axis are for grains of all orientations side by side. In so low a symmetry the axes are the conductivity's principal ones, which are found anew at each doping and temperature.", "While one sign of carrier conducts, the coefficient depends on how the relaxation time changes with energy, and not on its length. The second set of values has scattering in proportion to the density of states, which in doped crystals missed measurements by more, nearly always falling short, and sometimes had the wrong sign.", "Doping only moves the Fermi level in the static crystal's bands, which is crude at 10²¹ per cm³. Phonon drag and polarons are left out, and whether the crystal can be so doped or so heated isn't calculated.", "The remaining notes are on the crystal's structure and ground state.", "The gap in r²SCAN is typically 20 to 30% too narrow, by our tests."], "caution": "Some of these results are doubtful; see the notes after them.", "values": {"net_doping_per_cm3": [1e+18, 1e+19, 1e+20, 1e+21], "seebeck_coefficient_microvolt_per_K": {"300 K": [710, 512, 315, 126], "600 K": [773, 574, 376, 179], "900 K": [812, 614, 416, 218]}, "seebeck_coefficient_with_scattering_by_density_of_states_microvolt_per_K": {"300 K": [665, 467, 273, 102], "600 K": [739, 541, 343, 147], "900 K": [777, 579, 380, 182]}, "seebeck_coefficient_by_axis_microvolt_per_K": {"best conducting": {"300 K": [716, 518, 321, 130], "600 K": [771, 572, 374, 174], "900 K": [803, 604, 406, 207]}, "second": {"300 K": [704, 506, 309, 122], "600 K": [782, 584, 386, 194], "900 K": [832, 633, 435, 241]}, "third": {"300 K": [700, 502, 305, 112], "600 K": [761, 562, 364, 167], "900 K": [805, 607, 409, 213]}}, "conductivity_over_relaxation_time_1e18_per_ohm_m_s": {"300 K": [0.008, 0.08, 0.79, 7.2], "600 K": [0.0059, 0.059, 0.59, 5.3], "900 K": [0.0042, 0.042, 0.42, 3.8]}, "conductivity_over_relaxation_time_by_axis_1e18_per_ohm_m_s": {"best conducting": {"300 K": [0.013, 0.13, 1.3, 12], "600 K": [0.01, 0.1, 1.0, 9.1], "900 K": [0.007, 0.07, 0.69, 6.3]}, "second": {"300 K": [0.007, 0.07, 0.69, 6.0], "600 K": [0.0052, 0.052, 0.52, 4.7], "900 K": [0.004, 0.04, 0.4, 3.7]}, "third": {"300 K": [0.0037, 0.037, 0.36, 3.1], "600 K": [0.0025, 0.025, 0.24, 2.1], "900 K": [0.0017, 0.017, 0.17, 1.5]}}, "fermi_level_below_the_valence_band_top_eV": {"300 K": [-0.15, -0.09, -0.03, 0.05], "600 K": [-0.36, -0.24, -0.12, 0.01], "900 K": [-0.6, -0.42, -0.24, -0.05]}, "conductivity_mass_in_electron_masses": {"300 K": [3.5, 3.5, 3.6, 3.9], "600 K": [4.8, 4.8, 4.8, 5.3], "900 K": [6.7, 6.7, 6.7, 7.3]}, "seebeck_mass_in_electron_masses": {"300 K": [5.4, 5.4, 5.3, 4.8], "600 K": [4.3, 4.3, 4.3, 4.0], "900 K": [3.9, 3.9, 3.9, 3.8]}, "highest_power_factor_over_relaxation_time_1e10_W_per_m_K2_s": {"300 K": 12, "600 K": 17, "900 K": 18}, "doping_at_that_power_factor_per_cm3": {"300 K": 6e+20, "600 K": 9e+20, "900 K": 1e+21}, "seebeck_coefficient_at_that_power_factor_microvolt_per_K": {"300 K": 171, "600 K": 189, "900 K": 218}, "gap_of_these_bands_eV": 3.73}, "structure": {"cell": {"a": 7.058, "b": 9.5, "c": 7.449, "beta": 113.94}, "sites": [["Ba", "4e", 0, 0.3373, 0.25], ["Ga", "4e", 0, 0.6938, 0.25], ["Sb", "4a", 0, 0, 0], ["O", "4e", 0, 0.0626, 0.25], ["O", "8f", 0.0929, 0.1941, 0.5986], ["O", "8f", 0.2048, 0.4294, 0.9131]], "relaxed_in": "r²SCAN", "starting_structure": "a calculated one from the Alexandria database"}, "ground_state": {"method": "r²SCAN", "program": "dft", "energy_above_hull_meV_per_atom": 37, "magnetic_order": "none"}, "notes_on_the_results": {"notes": ["The bands are r²SCAN's, corrected by a fit to HSE06's own levels at 40 k-points. Near the edges the fit misses a point that is left out of it by about 5 meV, on average.", "The bands have a gap of 3.73 eV, against a gap of 2.69 eV in r²SCAN with spin–orbit coupling.", "Within 0.3 eV of their top, the valence bands have maxima at a point near k = (0.35, 0.01, −0.12) (2 valleys), at a point near k = (0.57, 0.18, −0.15) (2 valleys, 0.19 eV lower), at the zone-boundary point k = (0, 1, 0) (one valley, 0.24 eV lower), at a point near k = (0.68, 0.01, −0.52) (2 valleys, 0.28 eV lower) and further off at other points. Here k is in the reciprocal axes of the conventional cell. Valleys with a barrier of under 15 meV between them count as one.", "The highest power factor is sought among the dopings of 10¹⁷ to 10²¹ per cm³ that give the coefficient the carriers' own sign, and leave the Fermi level within 0.5 eV of the gap. At 900 K it is still rising at one of those limits."]}, "run_times": {"this_property": ["r²SCAN+SOC single point with band energies, 4 runs (16 atoms, 45 k-points): from 16 s (bands at 55 k-points) to 72 s (bands at 115 k-points) on 16 vCPUs, summing to 2.5 min.", "Gaussian-process model of a hybrid's correction to the bands, 3 runs: 1 to 2 s each on 4 vCPUs (AMD EPYC), summing to 5 s.", "HSE06+SOC single point with band energies, 3 runs (16 atoms, 3×3×3 k-mesh, light settings): from 3.0 min to 3.2 min (both of those: bands at 9 k-points) on 16 vCPUs (Intel Xeon), summing to 9.3 min.", "BoltzTraP2, band interpolation and Boltzmann transport (16 atoms, 13 bands, 178 irreducible k-points): 6 s on 4 vCPUs (AMD EPYC).", "BoltzTraP2, band interpolation and search for valleys (16 atoms, 13 bands, 178 irreducible k-points): 3 s on 4 vCPUs (AMD EPYC).", "Together these used 3.1 vCPU-hours."]}}